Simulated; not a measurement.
{"formula": "Eu2(SO4)3", "space_group": "R-3c", "property": "effective masses", "method": {"name": "r²SCAN without spin–orbit coupling or phonons, as the bare bands' conductivity masses, averaged over each edge's carriers at 300 K", "program": "The DFT code and BoltzTraP2 26.3.1"}, "notes": ["A carrier's mass is the harmonic mean over directions.", "The distance to the next band is the least at one k-point, among the states within 0.1 eV of the edge.", "A density-of-states mass is that of one band with both spins which would hold as many carriers.", "Spin–orbit coupling on its heavy atoms can change the masses markedly.", "The moments are held in their order, which a real crystal may have lost at 300 K. Another order, even of nearly the same energy, can halve or double a heavy mass.", "The remaining notes are on the crystal's structure and ground state.", "r²SCAN puts Eu's filled 4f levels too high, which narrows the gap of a compound of divalent Eu or closes it, and its volume can be 5% too small. It also binds trivalent Eu too weakly, by about 0.6 eV for each Eu atom beyond its usual error, in our test against measurement.", "Beside the open 4f shell of trivalent Ce, Eu or Yb, the gap in r²SCAN usually opens at the 4f levels, and was 4 to 8 times too narrow in our tests on five oxides.", "r²SCAN can choose the wrong magnetic order, or give one to a crystal that really has none."], "caution": "Some of these results are doubtful; see the notes after them.", "values": {"electron_mass_mₑ": 17, "electron_masses_by_direction_mₑ": {"in the ab plane": 15, "along c": 21}, "electron_density_of_states_mass_mₑ": 7.6, "effective_density_of_conduction_states_at_300_K_per_cm3": 5.2e+20, "conduction_bottom_at": "Γ", "distance_to_the_next_conduction_band_of_its_spin_eV": 0.0, "distance_to_the_conduction_bottom_of_the_other_spin_eV": 3.91, "hole_mass_mₑ": 10, "hole_masses_by_direction_mₑ": {"in the ab plane": 11, "along c": 8.8}, "hole_density_of_states_mass_mₑ": 7.7, "effective_density_of_valence_states_at_300_K_per_cm3": 5.4e+20, "valence_top_at": "Γ", "distance_to_the_next_valence_band_of_its_spin_eV": 0.0, "distance_to_the_valence_top_of_the_other_spin_eV": 0.2}, "structure": {"cell": {"a": 9.397, "c": 24.128}, "sites": [["Eu", "12c", 0, 0, 0.1431], ["S", "18e", 0.2838, 0, 0.25], ["O", "36f", 0.0293, 0.2087, 0.201], ["O", "36f", 0.0318, 0.2196, 0.9077]], "relaxed_in": "r²SCAN", "starting_structure": "a guess, made by putting other elements into another crystal's structure, and relaxing or resizing it with learned potentials"}, "ground_state": {"method": "r²SCAN", "program": "dft", "energy_above_hull_meV_per_atom": 24, "magnetic_order": "ferromagnetic"}, "notes_on_the_results": {"notes": ["Two bands of one spin meet at the valence top, to within 5 meV.", "The gap of these bands, 0.43 eV, is well under HSE06's, 3.08, so their edges may be other states than the real ones, or have other shapes.", "The remaining notes are on the crystal's structure and ground state.", "The crystal lies 24 meV per atom above another structure of this formula, one built by analogy with a form of Sm₂S₃O₁₂, in space group C2/c.", "Its Eu has a moment of about 6 μB, which marks it as trivalent, or nearly so. The real trivalent ion has no moment in its ground state, since its orbital moment, which is left out here, cancels its spin. r²SCAN also puts its one empty majority-spin 4f level at or just above the Fermi level, which closes any real gap or makes it far too narrow."], "on_the_method": {"known_error": "We have no test on magnets or on bands as narrow as its electrons' and holes', whose masses depend strongly on the functional, and whose real carriers often hop as small polarons."}}, "run_times": {"this_property": ["r²SCAN single point with band energies, 8 runs (34 atoms, 4×4×4 k-mesh, spin-polarised): from 13 s (bands at 16 k-points) to 2.6 min (bands at 160 k-points) on 16 vCPUs, summing to 8.9 min.", "BoltzTraP2, band interpolation and Boltzmann transport (34 atoms, 29 bands, 86 irreducible k-points): 9 s on 4 vCPUs (Intel Xeon).", "Together these used 2.4 vCPU-hours."]}}